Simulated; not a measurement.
{"formula": "NaErS2", "space_group": "R-3m", "property": "point defect", "of": {"defect": "Er on Na's site"}, "method": {"name": "r²SCAN supercell at one k-point, searched from several starting structures in PBEsol, corrected for its size, and set against HSE06's band edges, with the 4f electrons of Er held in the core, as many as Er³⁺ has", "program": "VASP 6.6.1, with our DFT code for the band edges and the permittivity, and pydefect 0.10.1 for the correction", "known_error": "This sort of defect wasn't checked systematically, but donors' levels deeper than 0.1 eV were 0.4 eV from measured ones on average, and anion vacancies' 0.6 eV; any level at which the 4f shell of Er gains or loses an electron is missing, and so is any charge that needs one; formation energies were 0.5 eV off for Schottky and Frenkel pairs, nearly all in halides, and a like calculation of neutral oxygen vacancies was 0.8 eV off."}, "notes": ["Charges from +2 to 0 were calculated, in a supercell of 48 atoms whose images lie 10.5 Å apart. There, at one mean-value k-point, away from Γ, VASP relaxed nine defect structures with PBEsol, and then, with r²SCAN, the best at each charge that the defect held. A relaxation stops, often at its first step in the second functional, once it is predicted to gain under 4 meV more in the first or 8 meV in the second, and that gain is counted. One that runs out of steps may have up to 50 meV left. The size correction (after Kumagai and Oba) uses a static permittivity of 8.4 to 14.3 by axis.", "Aligned by the mean electrostatic potential, HSE06's valence-band top lies 0.37 eV below r²SCAN's, and its conduction-band bottom 0.16 eV above r²SCAN's, whose gap is 2.72 eV with the supercell's settings. The 4f electrons of Er are held in the core, so any band edge, level or trapping that they would bring is left out. Unless it is said below, a deep level stays put while those edges move, so its depth changes by that edge's shift.", "The remaining notes are on the crystal's structure and ground state.", "Er is calculated as trivalent, with its 4f electrons held in the core, so their moment and levels are left out. Its PAW file is pslibrary's, regenerated with an added f projector that was set by agreement with VASP.", "The gap in r²SCAN is usually too narrow, but the 4f levels that are left out, above all Pr's and Tb's, can really lie inside a wide gap, and make the real one narrower still."], "caution": "Some of these results are doubtful; see the notes after them.", "structure": {"cell": {"a": 3.931, "c": 19.821}, "sites": [["Na", "3a", 0, 0, 0], ["Er", "3b", 0, 0, 0.5], ["S", "6c", 0, 0, 0.2421]], "relaxed_in": "r²SCAN", "starting_structure": "a measured one from the Crystallography Open Database"}, "values": {"host_band_gap_eV": 3.25, "stable_charges": [2, 1, 0], "further_charges_may_be_stable": true, "transition_levels": [{"charges": "+2/+1", "above_valence_band_eV": 3.05, "below_conduction_band_eV": 0.2, "kind": "shallow donor"}, {"charges": "+1/0", "above_valence_band_eV": 3.2, "below_conduction_band_eV": 0.05, "kind": "shallow donor"}], "formation_energy_with_fermi_level_at_valence_band_top_eV": {"+2": -5.23, "+1": -2.18, "0": 1.03}, "formation_energy_with_fermi_level_in_mid_gap_eV": -1.98, "growth_for_these_energies": {"favours_the_defect": "most", "chemical_potentials_from_elements_at_0_K_eV": {"Er": -0.35, "Na": 0.0}, "in_equilibrium_with": ["solid NaEr₅S₆ from Alexandria"]}, "opposite_growth": {"chemical_potentials_from_elements_at_0_K_eV": {"Er": -6.39, "Na": -1.81}, "in_equilibrium_with": ["solid Na₂S₂ from the Materials Project"], "adds_to_formation_energy_eV": 4.24}}, "ground_state": {"method": "r²SCAN", "program": "our DFT code", "energy_above_hull_meV_per_atom": 0, "magnetic_order_without_4f_moments": "none"}, "notes_on_the_results": {"notes": ["The level (+2/+1) is shallow: no deeper state of its electron was found by a search that began in PBEsol, and a hydrogen-like model with a calculated band mass of 0.52 free-electron masses binds it by roughly 0.2 eV. The level (+1/0) is shallow: no deeper state of its electron was found by a search that began in PBEsol, and a hydrogen-like model with a calculated band mass of 0.52 free-electron masses binds it by roughly 0.05 eV.", "At a charge of +2, it has 6 S at 2.75 Å, where Na had 6 S at 2.90 Å.", "No run was made at a negative charge, since the search stops where PBEsol shows no level of the defect's own for more electrons, so such a state isn't ruled out.", "With the Fermi level less than 2.61 eV above the valence-band top its energy is below zero, so it would form until it had pushed the Fermi level back.", "Only the nearest neighbours are listed, so longer bonds may be left out. HSE06 often makes so wide a gap too narrow, by a few tenths of an eV or, in the widest, by over 2 eV, so levels may lie further from one edge or both than is given, and one just inside the true gap may be missed. The edges' error also passes into the formation energies of charged states, and of those with a shallow or localised carrier.", "The remaining notes are on the crystal's structure and ground state.", "Learned potentials relaxed some other structures of this formula and put them higher, and DFT didn't calculate them, so one may still be lower."]}, "run_times": {"this_property": ["Our DFT code, r²SCAN single point (4 atoms, 108 k-points): 6 s on 4 vCPUs (Intel Xeon).", "Our DFT code, HSE06 single point with band energies (4 atoms, 108 k-points, bands at 1 k-point): 15 s on 16 vCPUs (Intel Xeon).", "Our DFT code, r²SCAN single point with band energies (4 atoms, 256 k-points, bands at 4 k-points): 7 s on 4 vCPUs (Intel Xeon).", "Our DFT code, r²SCAN DFPT Γ-point phonons, permittivity and Born charges with their ground state (4 atoms, 108 k-points, 256-point k-mesh for the field's response in a reduced basis, 400-point k-mesh for the sum of the electric susceptibility): 86 s on 4 vCPUs (AMD EPYC).", "pydefect, finite-size charge corrections, 6 runs: 2 to 3 s each on 4 vCPUs (AMD EPYC), summing to 14 s.", "Its runs, timed or not, include those on the perfect crystal, and any on an element, but not those behind its hull of competing phases."]}}